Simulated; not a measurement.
{"step": "TiNI3* → TiNI2* + I*", "face": "TiN(100)", "about": "Part of a network of reactions for the thermal atomic layer deposition of TiN on itself. The slab was cut from the crystal at rev-vdW-DF2's lattice (a = 4.230 Å), and is 6.4 Å thick, with its lowest 50% of atoms held and N and Ti outermost. In rev-vdW-DF2 it had the lowest surface energy of 6 endings with the film's own formula, of 6 low-index faces that aren't polar, each in its smallest cell. In rev-vdW-DF2's tests of this slab with Cl, CO and an adatom, a finer k-mesh than the energies' moved an energy of adsorption by up to 0.03 eV (1.4%), a wider cell (where the site was the same) by 0.010 eV (0.5%), and more held layers by 0.12 eV (6.2%), where the percentages are of those energies' mean size. Its low work function can bring the program's warning of density in the vacuum, but 7.5 Å more vacuum moved the energies of NH₃, NH₂ and Br by under 0.001 eV (0.1% of their binding). Vibrations are taken on a rigid slab, so by the reduced mass the stretch of a bond to one of its N, other than H's, can be a quarter or more too low.", "method": "Plane-wave PAW DFT in our DFT code. rev-vdW-DF2 made the structures and vibrations, from starts that learned potentials proposed, and r²SCAN+rVV10, optB88-vdW and RPBE are single points on those structures. optB88-vdW is close kin to rev-vdW-DF2, so their agreement shows little, and RPBE has no dispersion, so it binds large fragments too weakly. A star marks what is adsorbed. Each fragment is alone in its cell on a clean face, where a film that grows is crowded and rough. Energies are electronic, with no zero-point energy unless they say so. The slab is Ti48N48, with its lowest 48 atoms held, in a cell of 1.07 nm² by 22.5 Å, with a dipole correction. Its k-mesh is 2×2 shifted for structures and 3×3 for energies, which are extrapolated from a Gaussian smearing of 0.2 eV. Each energy had a search for lower electronic states. rev-vdW-DF2's also tested for a magnet, and the other methods have spin only where it found one. Wavenumbers are with the slab held still, so by the reduced mass the stretch of a bond to one of its atoms is too low, by up to about half where that atom is much the lighter. Reactants and products are each at their lowest found, and apart, from runs that aren't among those timed here. Atoms count as bonded within 1.22 times the sum of their covalent radii plus 0.1 Å, and hollows of different stacking aren't told apart.", "search": "The learned potential PET-MAD began 18 scans and 40 guesses with the bonds half made, and refined the lowest, which it also tried at 24 other places. Another learned potential climbed from 32 copies of the lowest tops. DFT tried 3 of the lowest paths, and a lower one may exist. Moves between sites and conformers are taken to be faster than the step. One calculator jumped between all these structures, which is the likely cause of any warning on its trajectory's energy.", "known_errors": ["Against 15 barriers of small molecules on Ru, Rh, Ir and NiAl, derived from measurements (three are those of functionals that match molecular beams, one of them RPBE), the mean absolute error was 0.41 eV (46% of the mean size) in rev-vdW-DF2, 0.50 (55%) in r²SCAN+rVV10, 0.35 (39%) in optB88-vdW and 0.16 (18%) in RPBE. On average rev-vdW-DF2 put the 7 from the gas 0.56 eV (77%) too low, the 5 splittings on the surface 0.29 eV (31%) too low and the 3 recombinations 0.28 eV (22%) too high. In rev-vdW-DF2, 29 differences between them of over 0.2 eV (0.87 on average) were 58% off, and 86% had the right sign. So rev-vdW-DF2 missed our pass mark (0.2 eV and 25%, with differences under 50% off and 85% right in sign). RPBE met it. Trends between faces are barely tested. No measured case had a halogen, a precursor or a large ligand, or was on Mo or a silicide.", "In all 26 whole reactions that were checked against tabulated enthalpies (of metal halides, carbonyls and RuO₄), all four methods put the way from the gaseous precursor to the film too far uphill, by a mean 1.6 to 1.9 eV a molecule (47% to 57% of the mean size). Their spread doesn't show this error, and how it's shared among the steps is unknown.", "A random 162 steps were searched again on PET-MAD alone, about three times as hard and from another seed. In rev-vdW-DF2 its top was over 0.1 eV lower (about 14% of a typical barrier) in 24, and that much higher in 11. Only 10 of the lower ones were converged saddles that lead to the products, and those were at most 0.5 eV lower.", "As a test of the program alone, VASP made r²SCAN+rVV10 single points on the same structures for 1099 steps of smaller fragments without spin. Its barriers differed from our DFT code's by a mean 0.004 eV (0.6% of their mean size), and by at most 0.03."], "outcome": "The top is a saddle that was converged on DFT's forces, with a negative curvature along its mode. DFT relaxations from its two sides gave the structures before and after it. Those could stop at 0.05 eV/Å, so either may be a shelf and no true minimum.", "top_above_the_reactants_eV": {"rev-vdW-DF2": 0.32, "r²SCAN+rVV10": 0.34, "optB88-vdW": 0.3, "RPBE": 0.24, "range": "0.10 eV, 33% of their mean size (0.04 eV without RPBE)"}, "reaction_energy_eV": {"rev-vdW-DF2": 0.1, "r²SCAN+rVV10": 0.06, "optB88-vdW": 0.08, "RPBE": -0.19, "range": "0.29 eV, 270% of their mean size (0.04 eV without RPBE)", "signs": "differ, but only by RPBE's"}, "rates": {"about": "By transition-state theory, at kT/h over the highest in free energy of the top and the two sides, with no tunnelling, diffusion or count of equivalent paths. Where two fragments meet, a constant is per site, and is to be multiplied by both coverages. The adsorbate's atoms vibrate harmonically on a rigid slab, with imaginary modes and those under 50 cm⁻¹ raised to that, which understates the entropy of what is loosely bound.", "°C": [200, 300, 400], "forward": {"rev-vdW-DF2_zero_point_change_to_the_top_eV": 0.0, "rev-vdW-DF2_prefactor_over_the_top_at_300_°C_per_s": "2.8e+12", "log10_rate_constant_per_s": {"rev-vdW-DF2": [9.1, 9.7, 10.1], "r²SCAN+rVV10": [8.9, 9.5, 9.9], "optB88-vdW": [9.3, 9.8, 10.2], "RPBE": [9.9, 10.4, 10.7], "range": [1.0, 0.9, 0.8], "range_without_RPBE": [0.4, 0.3, 0.3]}}, "backward": {"rev-vdW-DF2_zero_point_change_to_the_top_eV": 0.0, "rev-vdW-DF2_prefactor_over_the_top_at_300_°C_per_s": "1.1e+12", "log10_rate_constant_per_s": {"rev-vdW-DF2": [9.7, 10.1, 10.4], "r²SCAN+rVV10": [9.1, 9.6, 10.0], "optB88-vdW": [9.7, 10.1, 10.4], "RPBE": [7.4, 8.2, 8.8], "range": [2.3, 1.9, 1.6], "range_without_RPBE": [0.6, 0.5, 0.4]}}}, "in_rev-vdW-DF2": {"apart": {"TiNI3*": "Ti to 1 N and 4 Ti; I to 1 Ti (×3); N to 1 Ti", "TiNI2*": "Ti to 1 N and 4 Ti; I to 1 Ti (×2); N to 1 Ti", "I*": "I to 1 Ti"}, "along_the_path": {"before": {"eV_against_the_top_on_the_structures_mesh": -0.3, "parting_Ti1–I2_Å": 2.98, "bonded": "Ti to 1 N and 4 Ti; I to 1 Ti (×3); N to 1 Ti"}, "top": {"eV_against_the_top_on_the_structures_mesh": 0.0, "parting_Ti1–I2_Å": 4.34, "bonded": "Ti to 1 N and 4 Ti; I to 1 Ti (×3); N to 1 Ti"}, "after": {"eV_against_the_top_on_the_structures_mesh": -0.03, "parting_Ti1–I2_Å": 5.06, "bonded": "Ti to 1 N and 4 Ti; I to 1 Ti (×3); N to 1 Ti"}}, "at_the_top": {"bonds_to_the_slab_Å": {"Ti1–N(s)": [2.01], "Ti1–Ti(s)": [2.76, 3.08, 3.14, 3.34], "I2–Ti(s)": [2.86], "I3–Ti(s)": [2.96], "I4–Ti(s)": [3.0], "N5–Ti(s)": [1.87]}, "own_bonds_Å": {"Ti1–I3": 2.71, "Ti1–I4": 2.71, "Ti1–N5": 1.72}, "bader_charge_e": -1.16, "bader_charges_e": {"Ti1": 1.61, "I2": -0.56, "I3": -0.53, "I4": -0.56, "N5": -1.12}, "work_function_eV": {"clean": 3.17, "with_it": 4.82}, "d_band_centre_of_the_bonded_atoms_when_clean_eV": 0.79, "largest_move_of_a_slab_atom_Å": 0.33, "wavenumbers_cm-1": "5i 35 39 56 58 71 81 103 116 186 238 302 306 585 835", "structure_Å": "Ti1 0.00 0.00 2.13; I2 3.77 2.08 2.70; I3 -0.25 2.60 2.87; I4 1.11 -2.34 2.92; N5 -1.67 -0.42 2.02; Ti(s) -1.89 -0.43 0.16; Ti(s) -0.15 2.17 -0.05; Ti(s) 2.45 0.46 -0.10; Ti(s) 0.73 -2.14 -0.05; N(s) 0.29 0.02 0.15; Ti(s) 4.02 2.91 -0.02"}}, "run_times": ["a search for a fragment's poses with the learned potential PET-MAD (101 atoms): 581 s on 16 vCPUs (AMD EPYC).", "a search for a step's saddles with the learned potential PET-MAD (101 atoms): 420 s on 16 vCPUs (AMD EPYC).", "rev-vdW-DF2 search for a saddle and its ends in our DFT code, with the learned potential PET-MAD choosing the steps, 2 runs (101 atoms): 578 to 1,559 s each on 16 vCPUs (AMD EPYC, Intel Xeon).", "rev-vdW-DF2 relaxation of a slab in our DFT code (96 atoms): 72 s on 16 vCPUs (Intel Xeon).", "rev-vdW-DF2 single point on a slab in our DFT code, with a search for lower electronic states, 3 runs (96 to 101 atoms): 50 to 370 s each on 16 vCPUs (AMD EPYC, Intel Xeon).", "r²SCAN+rVV10 single point on a slab in our DFT code, with a search for lower electronic states, 2 runs (96 to 101 atoms): 131 to 271 s each on 16 vCPUs (AMD EPYC, Intel Xeon).", "optB88-vdW single point on a slab in our DFT code, with a search for lower electronic states, 2 runs (96 to 101 atoms): 73 to 105 s each on 16 vCPUs (Intel Xeon).", "RPBE single point on a slab in our DFT code, with a search for lower electronic states, 2 runs (96 to 101 atoms): 47 to 56 s each on 16 vCPUs (AMD EPYC, Intel Xeon).", "searches for saddles and their ends with a learned potential, and not DFT (101 atoms): 21 s on one shared H100.", "rev-vdW-DF2 force constants of an adsorbate by finite differences in our DFT code (101 atoms): 1,067 s on 16 vCPUs (Intel Xeon)."]}